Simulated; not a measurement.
{"fragment": "N", "formula": "N", "covered_by": "Cl*, 10 in the cell, or 8.9 a nm²", "face": "Mo(110)", "about": "Part of a network of reactions for the thermal atomic layer deposition of Mo on itself. The slab was cut from the crystal at rev-vdW-DF2's lattice (a = 3.149 Å), and is 6.7 Å thick, with its lowest 50% of atoms held. In rev-vdW-DF2's tests of this slab with Cl, CO and an adatom, a finer k-mesh than the energies' moved an energy of adsorption by up to 0.03 eV (1.5%), a wider cell (where the site was the same) by 0.02 eV (0.8%), and more held layers by 0.02 eV (0.9%), where the percentages are of those energies' mean size. ", "method": "Plane-wave PAW DFT in our DFT code. rev-vdW-DF2 made the structures and vibrations, from starts that learned potentials proposed, and r²SCAN+rVV10, optB88-vdW and RPBE are single points on those structures. optB88-vdW is close kin to rev-vdW-DF2, so their agreement shows little. RPBE has no dispersion, so it binds large fragments too weakly, to the slab and to each other. A star marks what is adsorbed. Energies are electronic, with no zero-point energy unless they say so. PET-MAD ran with D3 dispersion. The slab is Mo64, with its lowest 32 atoms held, in a cell of 1.12 nm² by 22.5 Å, with a dipole correction. Its k-mesh is 2×2 shifted for structures and 3×3 for energies, which are extrapolated from a Gaussian smearing of 0.2 eV. Each energy had a search for lower electronic states. rev-vdW-DF2's also tested for a magnet, and the other methods have spin only where it found one. In a bond or a structure the slab's atoms are marked (s) and the layer's (l), and z is from the slab's highest atom under the layer alone. Atoms count as bonded within 1.22 times the sum of their covalent radii plus 0.1 Å, and hollows of different stacking aren't told apart. Wavenumbers are with the slab held still, so by the reduced mass the stretch of a bond to one of its atoms is too low, by up to about half where that atom is much the lighter. The layer is held still too, so the stretch of a heavy atom's bond to one of its light atoms can be several times too low. The layer's copies are spectators, and whatever the equation names is added to them. Every structure has that same count, which stay whole on the slab but are arranged anew, and its energy is taken against the layer alone, as its own search arranged it, which needn't be the lowest way. What is added can squeeze the spectators into the rest of a small cell, which can cost more than on a wide face at this coverage. Only a metal atom that is added, bare or in a complex, may bond to spectators, and not if one of its ligands is their like. Any other bond to one counts as another species, and so as another step. Whether such a layer would form, or last at a process's temperature, isn't tested here.", "the_layer_alone_in_rev-vdW-DF2": {"copies_by_their_bonds": {"Cl to 3 Mo": 10}}, "known_errors": ["Against 9 binding energies of H, O and small molecules on Ru, Rh and Ir, derived from measurements, the mean absolute error was 0.33 eV (29% of the mean size) in rev-vdW-DF2, 0.49 (43%) in r²SCAN+rVV10, 0.33 (29%) in optB88-vdW and 0.29 (25%) in RPBE. In rev-vdW-DF2, all of them were too strong. RPBE's error is mostly that of NH₃ and two alkanes, which it binds too weakly or not at all. In rev-vdW-DF2, 7 differences between them of over 0.2 eV (0.61 on average) were 25% off, and 100% had the right sign. So rev-vdW-DF2 missed our pass mark (0.2 eV and 25%, with differences under 50% off and 85% right in sign). Trends between faces are barely tested. No measured case had a halogen, a precursor or a large ligand, or was on Mo or a compound.", "That check is of clean faces. Among spectators only two values were checked, water's binding among O on Ru and CO's barrier to burning among O on Rh (with 0.44 of a layer, against the measured 0.5), and the mean absolute error was 0.18 eV (20% of the mean size) in rev-vdW-DF2, 0.33 (37%) in r²SCAN+rVV10, 0.18 (21%) in optB88-vdW and 0.27 (30%) in RPBE. These are too few for a pass.", "A lower arrangement may exist. A fragment that is no step's reactant has seldom had such a start.", "Of 161 random states and tops on covered faces, a search twice as long from another seed found one lower by over 0.1 eV for 29 (18%), by 1.12 eV at most, and only a higher one for 25. It found one for 1 of the 2 that had none.", "In 14 random cases with no spin in the narrower cells, VASP's r²SCAN+rVV10 gave the saddles' heights over their two ends within 0.008 eV of this program's on average (1.0% of their mean size), and 0.04 eV at worst."], "search": "The learned potential PET-MAD relaxed 72 starts, and then 32 changes to the lowest. Some were set aside, as it bonded to a spectator (11 starts). Another learned potential relaxed the lowest again. DFT relaxed 5 of the proposed structures.", "reaction": "NH3(g) → N* + 1.5 H2(g)", "its_energy_eV": {"covered": {"rev-vdW-DF2": -0.13, "r²SCAN+rVV10": -0.03, "optB88-vdW": -0.17, "RPBE": 0.45, "range": "0.62 eV, 318% of their mean size (0.14 eV without RPBE)", "signs": "differ, but only by RPBE's"}, "clean": {"rev-vdW-DF2": -0.95, "r²SCAN+rVV10": -0.95, "optB88-vdW": -1.01, "RPBE": -0.59}}, "rise_from_the_clean_face_eV": {"rev-vdW-DF2": 0.81, "r²SCAN+rVV10": 0.93, "optB88-vdW": 0.84, "RPBE": 1.03, "range": "0.22 eV, 24% of their mean size (0.12 eV without RPBE)", "signs": "agree"}, "in_rev-vdW-DF2": {"bonded": "N to 5 Mo", "bonded_on_the_clean_face": "N to 3 Mo", "bonds_to_the_slab_Å": {"N1–Mo(s)": [2.01, 2.02, 2.08, 2.12, 2.22]}, "bader_charge_e": -1.36, "work_function_eV": {"the_layer_alone": 4.63, "with_it": 4.77}, "wavenumbers_cm-1": "361 500 664", "to_the_nearest_spectators_Å": ["N1–Cl(l) 3.28", "N1–Cl(l) 3.37", "N1–Cl(l) 3.39"], "structure_Å": "N1 0.00 0.00 -0.13; Mo(s) -0.01 0.06 -2.36; Mo(s) -1.15 -1.64 -0.23; Mo(s) -1.79 1.11 -0.40; Mo(s) 1.70 -1.16 -0.41; Mo(s) 1.06 1.72 -0.17; Cl(l) -0.95 2.70 1.46; Cl(l) 2.17 1.47 2.00; Cl(l) -0.68 -2.56 1.99"}, "run_times": ["a search for a fragment's layers with the learned potential PET-MAD (80 atoms): 1,005 s on 16 vCPUs (AMD EPYC).", "anneals by molecular dynamics, and relaxations with a learned potential, and not DFT (74 atoms): 76 s on one shared H100.", "relaxations with a learned potential, and not DFT, 2 runs (74 to 75 atoms): 1 to 2 s each on one shared H100.", "rev-vdW-DF2 relaxation of a slab in our DFT code, 10 runs (74 to 75 atoms): 46 to 149 s each on 16 vCPUs (AMD EPYC, Intel Xeon).", "rev-vdW-DF2 single point on a slab in our DFT code, with a search for lower electronic states, 3 runs (74 to 75 atoms): 24 to 496 s each on 16 vCPUs (AMD EPYC, Intel Xeon).", "a search for a fragment's poses with the learned potential PET-MAD (65 atoms): 31 s on 16 vCPUs (AMD EPYC).", "a search for a fragment's poses among spectators with the learned potential PET-MAD (75 atoms): 329 s on 16 vCPUs (Intel Xeon).", "r²SCAN+rVV10 single point on a slab in our DFT code, with a search for lower electronic states, 2 runs (74 to 75 atoms): 142 to 146 s each on 16 vCPUs (AMD EPYC).", "optB88-vdW single point on a slab in our DFT code, with a search for lower electronic states, 2 runs (74 to 75 atoms): 40 to 64 s each on 16 vCPUs (AMD EPYC).", "RPBE single point on a slab in our DFT code, with a search for lower electronic states, 2 runs (74 to 75 atoms): 28 to 38 s each on 16 vCPUs (AMD EPYC).", "rev-vdW-DF2 force constants of an adsorbate by finite differences in our DFT code (75 atoms): 70 s on 16 vCPUs (AMD EPYC)."]}